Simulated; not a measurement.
{"formula": "Ni2FeTe3", "space_group": "P2_1/m", "property": "magnetic ground state among collinear orders", "method": {"name": "r²SCAN+rVV10", "program": "dft", "known_error": "On metals of V to Ni other than oxides and halides in our tests, it told rightly whether a magnet has a net moment or is an antiferromagnet in 82 of 96, made strong magnets' net moments 14% too large on average, and gave moments to 13 of 22 that have no magnetic order. Its competing phases and elements may have used any of our builds. Put on one zero, their energies agreed within 0.13 meV per atom in nine of ten, but about one magnetic run in fifty ended in another state."}, "notes": ["The moments are spins alone, and a site's is that within a sphere whose radius is about 0.4 of its atom's shortest bond.", "A label such as Ni1 counts that element's sites, in the structure's order.", "The values with spin–orbit coupling rest on a further run, with no atom moved and the spins started along c. All the others leave it out.", "The polarisation is averaged over about 0.1 eV.", "Moments that are too large can reverse the polarisation's sign, as they do in iron.", "In our tests, without rVV10, r²SCAN made most magnetic metals' net moments too large, a few by over half. A weak moment can be several times too large, and even a large one may not be real."], "caution": "Some of these results are doubtful; see the notes after them.", "structure": {"cell": {"a": 7.379, "b": 3.683, "c": 9.783, "beta": 106.97}, "sites": [["Ni", "2e", 0.0409, 0.25, 0.4277], ["Ni", "2e", 0.604, 0.25, 0.0934], ["Fe", "2e", 0.2071, 0.25, 0.7068], ["Te", "2e", 0.5729, 0.25, 0.8308], ["Te", "2e", 0.7264, 0.25, 0.4929], ["Te", "2e", 0.9553, 0.25, 0.1641]], "relaxed_in": "r²SCAN+rVV10", "starting_structure": "a calculated one from the Alexandria database"}, "values": {"magnetic_order": "ferromagnetic", "kind_of_order_is_decided_in_this_method": true, "net_moment_μB_per_formula_unit": 2.72, "magnetisation_T": 0.25, "site_moments_μB": {"Ni1": -0.17, "Fe": 3.06, "Te2": -0.05}, "spin_polarisation_at_fermi_level_percent": 35, "with_spin_orbit": {"sizes_of_spin_moments_μB": {"Ni": {"from": 0.03, "to": 0.16}, "Fe": 3.07}, "net_spin_moment_μB_per_formula_unit": 2.76}, "without_it_on_the_same_k_points": {"sizes_of_spin_moments_μB": {"Ni": {"from": 0.01, "to": 0.16}, "Fe": 3.07}, "net_spin_moment_μB_per_formula_unit": 2.75}, "list_of_orders": [{"order": "parallel spins", "energy_meV_per_magnetic_atom": 0}, {"order": "spins opposed in none of the Fe–Fe pairs at 3.68 Å, none at 4.67 Å, none at 6.37 Å, all at 6.98 Å and all at 7.38 Å", "energy_meV_per_magnetic_atom": 22}, {"order": "spins opposed in none of the Fe–Fe pairs at 3.68 Å, none at 4.67 Å, all at 6.37 Å, none at 6.98 Å and none at 7.38 Å", "energy_meV_per_magnetic_atom": 44}, {"order": "spins opposed in all of the Fe–Fe pairs at 3.68 Å, half at 4.67 Å, half at 6.37 Å, half at 6.98 Å and all at 7.38 Å", "energy_meV_per_magnetic_atom": 51}]}, "ground_state": {"method": "r²SCAN+rVV10", "program": "dft", "energy_above_hull_meV_per_atom": 54}, "notes_on_the_results": {"notes": ["By their coarse meshes of k-points, the list's energies can be several meV off.", "This is the lowest state found from 15 collinear starts. The list's distances and energies, per Fe, are from rougher runs with fewer k-points, on the structure relaxed from parallel spins. With the two compared states relaxed and with the full k-points, the best other state lies 22 meV per Fe higher. The list leaves out further states, from +64 up."]}}